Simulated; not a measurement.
{"formula": "Cu2CdGeSe2S2", "space_group": "C2", "property": "point defect", "of": {"defect": "N on S's site"}, "method": {"name": "HSE06 supercell at one k-point, with the atoms held where r²SCAN left them after a search in PBEsol, and corrected for its size", "program": "VASP 6.6.1, with our DFT code for the band gap and the permittivities, our DFT code for the step to the valence-band top, and pydefect 0.10.1 for the correction", "known_error": "Only two deep acceptors' levels were checked, which were 0.06 and 0.13 eV deeper than measured. Any check of this hybrid's levels against measurement, here or in the notes, used r²SCAN's step from the supercell's highest filled level to the valence-band top. None was repeated with the hybrid's own step, which is used here. That step is calculated in our DFT code, and is taken to be the same in VASP."}, "notes": ["Charges from +1 to −1 were calculated, in a supercell of 48 atoms whose images lie 10.4 Å apart. There, at one mean-value k-point, away from Γ, VASP relaxed nine defect structures with PBEsol, and then, with r²SCAN, the best at each charge that the defect held. A relaxation stops, often at its first step in the second functional, once it is predicted to gain under 4 meV more in the first or 8 meV in the second, and that gain is counted. One that runs out of steps may have up to 50 meV left. The size correction (after Kumagai and Oba) uses a static permittivity of 11.2 to 11.5 by axis, from our DFT code's perturbation theory with r²SCAN. That functional gives this crystal a direct gap of only 0.44 eV, so the permittivity is a rough one, from a coarse k-mesh that avoids the points of high symmetry.", "Only the nearest neighbours are listed, so longer bonds may be left out.", "The remaining notes are on the crystal's structure and ground state.", "r²SCAN puts Cu's and Ag's filled d levels too high, so such a compound's gap is typically 0.6 to 1.1 eV too narrow, and can close."], "caution": "Some of these results are doubtful; see the notes after them.", "structure": {"cell": {"a": 12.092, "b": 5.626, "c": 5.64, "beta": 117.02}, "sites": [["Cu", "4c", 0.2505, 0, 0.2798], ["Cd", "2a", 0, 0.4955, 0], ["Ge", "2b", 0, 0.015, 0.5], ["Se", "4c", 0.1381, 0.7775, 0.8663], ["S", "4c", 0.1313, 0.2344, 0.4021]], "relaxed_in": "r²SCAN", "starting_structure": "a calculated one from the Open Quantum Materials Database"}, "values": {"host_band_gap_eV": 1.2, "stable_charges": [0, -1], "transition_levels": [{"charges": "0/-1", "above_valence_band_eV": null, "below_conduction_band_eV": null}]}, "ground_state": {"method": "r²SCAN", "program": "our DFT code", "energy_above_hull_meV_per_atom": 12, "magnetic_order": "none"}, "notes_on_the_results": {"notes": ["VASP then ran HSE06 on three of the defect's structures and on the perfect cell, with the atoms held. Those are the states that were stable in r²SCAN or might become so, and the hybrid hasn't tested any other charge. The valence-band top is the perfect cell's highest level, moved by HSE06's own step from its k-point to the true top, and the gap of 1.2 eV is HSE06's by our DFT code. The step from the perfect cell's highest filled level to the valence-band top is 0.22 eV, by two HSE06 runs in our DFT code on r²SCAN's structures: the perfect supercell at its one k-point, and the crystal's own cell on a k-mesh. Having only one k-point shifts that level, usually downwards through the exact exchange, and counting the step from it cancels that error.", "A carrier that is widely spread in r²SCAN isn't shown to be localised in the hybrid. In so small a cell its exchange with itself and the size correction then make its level too deep, so that isn't settled. In our tests such acceptors came out 0.15 to 0.35 eV deeper than measured.", "As the Fermi level rises through the gap, the defect's charge goes from 0 to −1. (0/−1) isn't settled, and came out 0.31 eV above the valence-band top and 0.90 eV below the conduction-band bottom. No positive state was found to be stable in the gap (though the crossing (+1/0) lies only 0.32 eV inside the valence band).", "At a charge of −1, it has 1 Ge at 1.83 Å, 2 Cu at 1.97 Å and 1 Cd at 2.21 Å, where S had 2 Cu at 2.28 Å, 1 Ge at 2.27 Å and 1 Cd at 2.56 Å. At a charge of 0, with one unpaired electron and 64% of the atoms' spin on two Cu and one N, it has 1 Ge at 1.84 Å, 2 Cu at 1.96 Å and 1 Cd at 2.22 Å, where S had 2 Cu at 2.28 Å, 1 Ge at 2.27 Å and 1 Cd at 2.56 Å."]}, "run_times": {"this_property": ["Our DFT code, r²SCAN single point (8 atoms, 60 k-points): 11 s on 4 vCPUs (Intel Xeon 6975P-C).", "Our DFT code, HSE06 single point with band energies (8 atoms, 5×5×5 k-mesh, bands at 2 k-points): 2.0 min on 16 vCPUs (AMD EPYC).", "Our DFT code, r²SCAN single point with band energies (8 atoms, 5×5×5 k-mesh, bands at 4 k-points): 14 s on 4 vCPUs (AMD EPYC).", "Our DFT code, r²SCAN DFPT permittivity and Born charges with their ground state (8 atoms, 48 k-points): 1.8 min on 16 vCPUs (AMD EPYC).", "Our DFT code, r²SCAN DFPT Γ-point phonons with their ground state (8 atoms, 48 k-points): 12 min on 16 vCPUs (AMD EPYC).", "pydefect, finite-size charge corrections, 11 runs: 2 s each on 4 vCPUs, summing to 22 s.", "Our DFT code, HSE06 single point of the perfect supercell for the step to the valence-band top (48 atoms, 1 k-point): 36 s on 16 vCPUs (Intel Xeon).", "Our DFT code, HSE06 single point with band edges for the step to the valence-band top (8 atoms, 125 k-points): 17 s on 16 vCPUs (Intel Xeon).", "Its runs, timed or not, include those on the perfect crystal, and the semilocal search for the defect's structures."]}}